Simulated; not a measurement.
{"formula": "Ba2OF2", "space_group": "P4_2/mcm", "property": "electric field gradients and quadrupole couplings", "method": {"name": "r²SCAN", "program": "dft", "known_error": "In our tests on 74 crystals, 83 quadrupole couplings of various elements lay typically 10% from the measured ones, and within 25% four times in five, though small ones can be far off."}, "notes": ["The gradients are for atoms at rest. Vzz is the tensor's principal value of largest size. A coupling is the size of eQVzz/h, for the isotope's tabulated quadrupole moment Q (Stone, IAEA, INDC(NDS)-0833, 2021).", "The remaining notes are on the crystal's structure and ground state.", "The gap in r²SCAN is typically 20 to 30% too narrow, by our tests."], "structure": {"cell": {"a": 6.295, "c": 6.29}, "sites": [["Ba", "4i", 0.2121, 0.2121, 0], ["O", "2b", 0, 0, 0.25], ["F", "4e", 0, 0.5, 0.25]], "relaxed_in": "r²SCAN", "starting_structure": "a calculated one from the Open Quantum Materials Database"}, "values": {"sites": {"Ba": {"Vzz_1e21_V_per_m2": 12.9, "asymmetry": 0.04, "isotope": "137Ba", "quadrupole_coupling_size_MHz": 73.4, "highest_NQR_line_MHz": 36.7}, "O": {"Vzz_1e21_V_per_m2": 0.45, "asymmetry": 0.0, "Vzz_axis": "along c", "isotope": "17O", "quadrupole_coupling_size_MHz": 0.278, "highest_NQR_line_MHz": 0.083}, "F": {"Vzz_1e21_V_per_m2": 1.37, "asymmetry": 0.28}}}, "ground_state": {"method": "r²SCAN", "program": "dft", "energy_above_hull_meV_per_atom": 100, "magnetic_order": "none"}, "notes_on_the_results": {"notes": ["By Löwdin's projections, O's p orbital along the axis of Vzz holds 1.62 electrons, and the two across it 1.66 each on average. These counts move charge from anions to cations, so they compare only between sites with like neighbours, and to about 0.03 electron. In our tests an imbalance of under 0.2 electron followed the gradient poorly.", "The remaining notes are on the crystal's structure and ground state.", "The crystal's relaxation began in space group C2/m with 10 atoms in the primitive cell, and ended within 0.03 Å of the higher symmetry of space group P4_2/mcm.", "Another structure of this formula, one from Alexandria in space group Ibam, lies 25 meV per atom below the crystal."]}, "run_times": {"this_property": ["r²SCAN single point with electric field gradients (10 atoms, 144 k-points): 18 s on 4 vCPUs (Intel Xeon).", "r²SCAN single point (10 atoms, 144 k-points): 28 s on 4 vCPUs (Intel Xeon).", "Together these used 3.1 vCPU-minutes."]}}